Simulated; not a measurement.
{"material": "amorphous SiO₂/largely crystalline HfO₂ with an oxide layer of 50% Ba and 50% Pa", "family": "dipole layers between amorphous silica and largely crystalline hafnia", "design": {"dopant": "Ba", "codopant": "Pa", "share": 50}, "added_cations_1e14_per_cm2": {"Ba": 3.63, "Pa": 3.63}, "method": "Learned potentials made this structure. NEP89 quenched the two films, and PET-MAD relaxed them, and then, with every mass set to 25 u, melted the middle of the stack at 5000 K, held it at 3200 K for 4.5 ps, cooled it to 1400 K in 9 ps and then to 100 K, and relaxed it. r²SCAN at 500 eV (PAW, Γ point, dipole correction) then relaxed it for up to 12 steps, towards 0.12 eV/Å. Atoms tagged 0 stayed where the potentials put them, and those tagged 2 moved as one body. The undoped stacks' and crystalline oxides' values were calculated beforehand in the DFT code, with the same PAW files. A threshold shift is the vacuum step of a blank, which is the same stack with a layer of HfO₂, less this stack's.", "check_against_measurements": "This method missed its check: for six elements, differences between mean shifts were 0.32 V off, where 0.25 was allowed and predicting no change gives 0.44. That supports a large change's direction, and not its size. The other quantities are unchecked. No measured shift was compared for Ba. No measured shift was compared for Pa.", "limits": "There is no silicon channel, gate metal or fixed charge, and the layer was put at the interface by hand. The potentials have no explicit long-range electrostatics. PET-MAD's energies favour large dipoles more than r²SCAN's do, so it probably exaggerates differences between layers. The slab's free faces can set its gap. The melt's height is fixed by an assumed volume for each oxide, which the added thickness mostly repeats.", "note": "This is one small glass. Its step scatters from glass to glass by 0.6 to 1.2 V, depending on the layer, so only the mean of many is a prediction. A state's shares are as the DFT code divides it among the atoms, and another division would give other shares.", "zero_of_the_shifts": "The blank only adds HfO₂ to HfO₂, which should shift nothing, yet its vacuum step lies 0.26 ± 0.05 V from that of the stack with no layer, for an unknown cause. So the zero of these shifts is unsure by about that much, and those from the blank were mostly more negative than the measured ones.", "threshold_shift_of_all_cells_V": {"mean": -0.665, "standard_error": 0.073, "cells": 128, "mean_from_the_stack_with_no_layer": -0.401}, "r2SCAN": {"vacuum_step_hafnia_less_silica_eV": 0.232, "slab_gap_eV": 3.129, "highest_filled_state_shares": {"O": 0.95, "Si": 0.0, "Hf": 0.04, "Ba": 0.01, "Pa": 0.01}, "lowest_empty_state_shares": {"O": 0.09, "Si": 0.0, "Hf": 0.0, "Ba": 0.0, "Pa": 0.9}, "threshold_shift_V": -1.116, "largest_force_left_eV_per_angstrom": 0.118, "dopants": {"Ba": {"effective_coordination_number": 5.38, "oxygen_bond_angstrom": 2.676, "share_of_its_oxygens_on_Si": 0.5, "share_of_its_oxygens_on_Hf": 0.64}, "Pa": {"effective_coordination_number": 5.44, "oxygen_bond_angstrom": 2.178, "share_of_its_oxygens_on_Si": 0.28, "share_of_its_oxygens_on_Hf": 0.68}}, "Si_O_Si_bridges": 42, "oxygens_on_one_Si": 12, "O_O_bonds": 0}, "structure_from_the_learned_potentials": {"cell_angstrom": [10.5, 10.5, 30.0], "elements": "O Si O O O O Si O O O Si O O Si O O Si Si Si O O Si O O O Si Si O Si O O O Si O O Si Si O O Si O Si O Si O O O O Si Si O O Si O O Si O O Si O O O O O O O Si O O O Si O O O Hf O O O O O Hf O O Hf O O Hf O O O Hf O O O Hf O O O Hf O Hf O O O O O O O O O O O Hf O O Hf Hf Hf O O Hf O O Hf Hf Hf Hf Hf Hf Hf O O O Hf Hf Hf O O O O O O Hf O O O Ba O O O O Pa Pa Ba O Pa O O O Ba O O O Ba Pa O", "tags": "0100100010110011011101001011001101001001100010000001001000010111011011111122122211121122122121122121112221121222221121222221212221111111211112121111111111111111111111", "positions_angstrom": [[7.891, 5.193, 6.497], [9.356, 1.733, 10.555], [6.822, 0.282, 8.227], [1.609, 0.13, 8.178], [1.785, 2.111, 10.358], [0.536, 1.276, 6.056], [8.693, 3.921, 7.162], [8.406, 7.182, 8.199], [5.415, 8.761, 12.072], [0.491, 7.145, 8.091], [8.949, 4.572, 10.283], [7.819, 1.737, 10.041], [2.058, 3.404, 5.548], [9.74, 7.282, 9.137], [9.676, 6.045, 10.266], [7.044, 8.848, 10.034], [4.563, 2.6, 8.436], [3.073, 10.298, 15.387], [6.038, 4.529, 16.36], [7.456, 4.469, 10.875], [5.439, 8.671, 7.93], [9.652, 9.321, 11.553], [3.94, 5.146, 5.409], [1.858, 6.798, 5.818], [3.653, 7.557, 10.188], [4.308, 0.776, 6.107], [6.132, 5.355, 11.153], [1.007, 7.523, 15.047], [6.03, 9.64, 9.081], [7.02, 7.79, 6.024], [6.868, 6.718, 11.65], [4.742, 10.035, 10.024], [7.302, 1.797, 8.493], [9.805, 8.639, 10.066], [4.41, 7.724, 5.663], [0.564, 7.515, 6.495], [6.883, 8.295, 11.55], [9.622, 7.086, 5.867], [4.414, 2.258, 5.359], [2.757, 3.458, 10.588], [0.26, 8.847, 12.58], [1.221, 1.483, 8.98], [6.127, 2.892, 8.534], [3.434, 6.524, 6.145], [7.03, 5.619, 16.992], [3.928, 3.719, 7.481], [5.436, 10.142, 5.75], [4.317, 1.161, 7.699], [8.194, 6.815, 6.618], [3.628, 3.622, 5.892], [8.135, 2.38, 7.209], [5.231, 4.732, 12.31], [0.884, 2.815, 6.477], [3.536, 6.479, 7.754], [10.141, 1.31, 9.213], [1.424, 10.497, 6.556], [8.848, 4.271, 8.722], [2.868, 0.084, 5.819], [5.616, 8.594, 6.314], [2.712, 4.956, 9.901], [0.703, 9.109, 6.237], [8.197, 8.906, 12.288], [2.85, 3.453, 12.171], [4.026, 1.019, 14.815], [10.112, 3.799, 6.388], [4.1, 2.721, 9.969], [3.768, 6.139, 9.352], [1.507, 2.741, 7.993], [5.264, 5.607, 9.77], [4.858, 9.025, 18.921], [4.083, 8.864, 11.051], [2.968, 9.554, 11.938], [3.091, 1.074, 20.963], [10.128, 1.092, 20.912], [10.124, 0.776, 23.112], [8.376, 10.16, 22.825], [8.47, 3.814, 18.899], [6.624, 9.838, 24.637], [8.375, 7.436, 22.633], [8.371, 2.186, 22.626], [0.92, 7.05, 17.009], [3.274, 10.441, 17.002], [8.476, 6.365, 19.098], [4.873, 8.69, 24.214], [10.158, 6.32, 21.011], [6.507, 3.561, 20.456], [1.372, 8.692, 24.218], [1.372, 4.913, 22.828], [5.452, 3.947, 17.883], [4.873, 10.161, 22.822], [8.372, 3.437, 24.212], [9.973, 0.665, 16.901], [8.374, 4.911, 22.825], [3.139, 6.329, 20.947], [8.339, 7.742, 20.519], [3.124, 2.145, 24.581], [3.128, 7.396, 24.59], [6.643, 6.282, 20.93], [6.623, 6.025, 23.116], [3.383, 3.603, 20.233], [3.084, 10.184, 19.206], [8.208, 1.058, 19.032], [4.871, 4.913, 22.826], [6.62, 7.397, 24.585], [6.622, 2.145, 24.579], [6.572, 8.832, 20.807], [3.657, 8.867, 14.846], [4.869, 7.437, 22.63], [10.143, 3.578, 20.773], [4.871, 2.186, 22.625], [10.12, 2.144, 24.584], [1.372, 10.162, 22.825], [3.123, 0.776, 23.11], [1.37, 7.439, 22.635], [3.121, 8.868, 20.779], [8.406, 2.434, 20.458], [8.374, 8.689, 24.216], [10.106, 5.044, 19.291], [3.122, 9.838, 24.638], [1.37, 2.189, 22.628], [4.872, 3.437, 24.211], [10.125, 9.836, 24.641], [10.12, 7.394, 24.594], [1.449, 7.65, 20.525], [10.122, 6.027, 23.119], [1.285, 2.316, 20.458], [1.371, 3.44, 24.214], [6.625, 0.774, 23.11], [3.122, 6.028, 23.118], [6.583, 10.269, 19.277], [10.151, 8.818, 20.436], [10.397, 5.402, 17.177], [6.573, 1.025, 20.99], [6.853, 5.134, 19.096], [4.851, 7.624, 20.522], [4.913, 2.362, 20.624], [6.622, 4.586, 24.639], [10.032, 8.466, 17.181], [1.682, 8.77, 18.664], [1.236, 3.676, 18.829], [1.94, 4.397, 14.661], [10.122, 4.585, 24.641], [2.019, 8.425, 13.594], [3.121, 4.586, 24.641], [1.439, 0.945, 18.965], [3.288, 3.002, 16.977], [0.565, 2.98, 16.369], [4.98, 6.261, 18.951], [1.312, 6.287, 19.057], [4.995, 5.342, 15.411], [9.585, 0.485, 11.575], [3.172, 4.897, 18.561], [4.932, 1.749, 16.806], [4.483, 1.314, 12.358], [9.713, 3.28, 11.0], [10.047, 10.128, 18.627], [4.792, 1.151, 19.016], [1.609, 10.312, 14.698], [8.054, 8.989, 18.814], [5.288, 7.796, 16.647], [6.252, 0.208, 17.061], [6.357, 3.107, 15.661], [2.901, 6.232, 17.035], [9.561, 9.519, 15.026], [3.507, 4.979, 13.755], [2.957, 6.795, 12.918]]}, "structure_after_r2SCAN": {"cell_angstrom": [10.5, 10.5, 30.0], "elements": "O Si O O O O Si O O O Si O O Si O O Si Si Si O O Si O O O Si Si O Si O O O Si O O Si Si O O Si O Si O Si O O O O Si Si O O Si O O Si O O Si O O O O O O O Si O O O Si O O O Hf O O O O O Hf O O Hf O O Hf O O O Hf O O O Hf O O O Hf O Hf O O O O O O O O O O O Hf O O Hf Hf Hf O O Hf O O Hf Hf Hf Hf Hf Hf Hf O O O Hf Hf Hf O O O O O O Hf O O O Ba O O O O Pa Pa Ba O Pa O O O Ba O O O Ba Pa O", "tags": "0100100010110011011101001011001101001001100010000001001000010111011011111122122211121122122121122121112221121222221121222221212221111111211112121111111111111111111111", "positions_angstrom": [[7.891, 5.193, 6.497], [9.356, 1.754, 10.547], [6.822, 0.282, 8.227], [1.609, 0.13, 8.178], [1.788, 2.13, 10.355], [0.536, 1.276, 6.056], [8.693, 3.921, 7.162], [8.406, 7.182, 8.199], [5.394, 8.755, 12.046], [0.491, 7.145, 8.091], [8.933, 4.584, 10.284], [7.824, 1.756, 10.032], [2.058, 3.404, 5.548], [9.74, 7.282, 9.137], [9.68, 6.044, 10.255], [7.058, 8.876, 10.025], [4.563, 2.6, 8.436], [2.898, 10.828, 15.327], [5.747, 5.124, 16.4], [7.434, 4.485, 10.867], [5.439, 8.671, 7.93], [9.644, 9.347, 11.551], [3.94, 5.146, 5.409], [1.858, 6.798, 5.818], [3.623, 7.564, 10.18], [4.308, 0.776, 6.107], [6.143, 5.424, 11.15], [0.953, 7.991, 15.131], [6.03, 9.64, 9.081], [7.02, 7.79, 6.024], [6.947, 6.764, 11.595], [4.735, 10.035, 9.996], [7.302, 1.797, 8.493], [9.795, 8.64, 10.066], [4.41, 7.724, 5.663], [0.564, 7.515, 6.495], [6.886, 8.339, 11.544], [9.622, 7.086, 5.867], [4.414, 2.258, 5.359], [2.766, 3.482, 10.596], [0.267, 8.913, 12.564], [1.221, 1.483, 8.98], [6.127, 2.892, 8.534], [3.434, 6.524, 6.145], [6.797, 6.175, 16.994], [3.928, 3.719, 7.481], [5.436, 10.142, 5.75], [4.317, 1.161, 7.699], [8.194, 6.815, 6.618], [3.628, 3.622, 5.892], [8.135, 2.38, 7.209], [5.217, 4.911, 12.339], [0.884, 2.815, 6.477], [3.536, 6.479, 7.754], [10.139, 1.331, 9.2], [1.424, 10.497, 6.556], [8.848, 4.271, 8.722], [2.868, 0.084, 5.819], [5.616, 8.594, 6.314], [2.715, 4.967, 9.874], [0.703, 9.109, 6.237], [8.176, 8.985, 12.284], [2.873, 3.536, 12.171], [3.789, 1.623, 14.815], [10.112, 3.799, 6.388], [4.102, 2.734, 9.968], [3.771, 6.15, 9.352], [1.507, 2.741, 7.993], [5.278, 5.645, 9.756], [4.624, 9.62, 18.964], [4.064, 8.88, 11.025], [2.937, 9.619, 11.853], [2.874, 1.63, 20.988], [9.919, 1.656, 20.92], [9.907, 1.35, 23.141], [8.159, 10.734, 22.854], [8.251, 4.374, 18.934], [6.408, 10.412, 24.666], [8.158, 8.01, 22.662], [8.155, 2.761, 22.654], [0.714, 7.577, 17.088], [3.041, 10.951, 16.948], [8.258, 6.93, 19.119], [4.656, 9.265, 24.243], [9.931, 6.89, 21.048], [6.275, 4.136, 20.468], [1.156, 9.266, 24.246], [1.156, 5.488, 22.856], [5.2, 4.532, 17.909], [4.656, 10.735, 22.851], [8.156, 4.012, 24.24], [9.79, 1.176, 16.856], [8.157, 5.486, 22.854], [2.928, 6.881, 20.903], [8.121, 8.309, 20.55], [2.908, 2.719, 24.61], [2.911, 7.971, 24.619], [6.437, 6.858, 20.965], [6.407, 6.599, 23.145], [3.163, 4.168, 20.331], [2.86, 10.764, 19.261], [8.026, 1.619, 19.043], [4.654, 5.487, 22.855], [6.403, 7.971, 24.614], [6.406, 2.72, 24.608], [6.356, 9.417, 20.824], [3.621, 9.466, 14.738], [4.653, 8.012, 22.659], [9.912, 4.141, 20.816], [4.654, 2.761, 22.654], [9.903, 2.718, 24.613], [1.156, 10.736, 22.854], [2.906, 1.35, 23.139], [1.153, 8.014, 22.664], [2.895, 9.442, 20.823], [8.189, 2.988, 20.491], [8.158, 9.264, 24.245], [9.876, 5.601, 19.347], [2.905, 10.412, 24.666], [1.153, 2.763, 22.656], [4.655, 4.012, 24.24], [9.908, 10.411, 24.67], [9.904, 7.969, 24.622], [1.187, 8.26, 20.571], [9.906, 6.602, 23.148], [1.076, 2.89, 20.498], [1.155, 4.014, 24.242], [6.408, 1.349, 23.138], [2.905, 6.602, 23.147], [6.38, 10.846, 19.279], [9.916, 9.384, 20.459], [10.219, 5.921, 17.21], [6.366, 1.601, 21.0], [6.637, 5.702, 19.127], [4.652, 8.227, 20.562], [4.704, 2.922, 20.663], [6.406, 5.16, 24.668], [9.84, 9.012, 17.184], [1.422, 9.393, 18.736], [1.051, 4.294, 18.93], [1.838, 4.712, 14.584], [9.906, 5.159, 24.67], [2.013, 8.676, 13.632], [2.904, 5.16, 24.67], [1.22, 1.552, 18.966], [3.068, 3.536, 17.043], [0.482, 3.476, 16.48], [4.809, 6.87, 18.997], [1.063, 6.879, 19.114], [4.705, 5.965, 15.46], [9.581, 0.515, 11.564], [2.952, 5.552, 18.756], [4.669, 2.312, 16.849], [4.328, 1.285, 12.42], [9.699, 3.297, 11.001], [9.834, 10.695, 18.624], [4.559, 1.734, 19.036], [1.49, 10.731, 14.545], [7.853, 9.564, 18.842], [5.048, 8.372, 16.708], [6.004, 0.783, 17.106], [5.951, 3.725, 15.603], [2.712, 6.841, 17.196], [9.53, 10.013, 14.974], [3.506, 5.12, 13.805], [2.956, 7.002, 13.089]]}, "run_times": ["melt and quench of 2 cells with the learned potential PET-MAD, 64 runs (166 atoms): 2,533 to 7,048 s each on 4 vCPUs (AMD EPYC, Intel Xeon).", "r²SCAN relaxation, 128 runs (166 atoms): 292 to 1,799 s each on 16 vCPUs (AMD EPYC, Intel Xeon).", "HSE06 single point, 4 runs (166 atoms): 450 to 884 s each on 16 vCPUs (AMD EPYC, Intel Xeon)."]}